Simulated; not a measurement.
{"property": "how strain changes a hop's barrier", "host": "zinc-blende GaSb", "formula": "GaSb", "defect": "an interstitial Zr", "symbol": "Zr_i", "method": "Plane-wave PAW DFT, in a supercell of 256 sites with one k-point away from Γ, Gaussian smearing of 0.01 eV and no symmetry, at 0 K and without vibrations, dispersion or spin–orbit coupling. The starts are the lowest form and the highest saddle of the lowest path for long-range travel that a search with elastic bands had found in r²SCAN, without strain and with an older build. r²SCAN relaxed the atoms to 0.005 eV/Å without strain, and to 0.01 at each strain of the series. The saddle, to twice those forces, came from a minimum-mode search that tested its curvature and order once but not its ends, and was mostly followed by relaxations across that mode and our own Newton steps along it. HSE06 and PBEsol each moved the atoms again, without strain. Each method has its own lattice and elastic constants, and its cutoff's middle is 450 eV in r²SCAN, 390 eV in HSE06 and 390 eV in PBEsol. Each relaxed cell was searched for lower electronic states, with an open shell's net spin held. A strained one starts from the unstrained structure and magnetic order, so another form may come lower under strain. Dipoles come from the stress less the perfect supercell's, averaged over the defect's own symmetry. Charged formation energies have Kumagai and Oba's correction, with r²SCAN's static permittivity and its slope in the strain. Their dipoles take the band edge's own slope, in place of the program's estimated offset. A barrier is a plain difference of energies.", "known_error": "This kind missed its check against measurements. The main methods missed five measured migration volumes, all small, by 93% of their mean size on average. Only one was in a host with a gap, germanium, where r²SCAN has the right sign but over twice the size. No saddle's anisotropy was checked. A migration volume can depend on the supercell's size, mostly in oxides and Ge. In r²SCAN a larger supercell changed 13 of 77 migration volumes by over 10% and 0.5 Å³, with a median of 19% among those. Ten of them were among the 32 in oxides, and two among the five in Ge.", "definitions": "Strain and stress are positive in tension. The conventional cell's a lies along x and its b in the plane of x and y, and tensors are listed as xx, yy, zz, yz, xz and xy. The elastic dipole is minus the formation energy's slope in the strain, with the atoms' chemical potentials fixed. The relaxation volume is that energy's slope in the pressure, where 1 Å³ is 6.24 meV/GPa. It's the crystal's change of volume at a fixed number of sites. An atom's listed neighbours are only its nearest, and may leave out bonds that are over about a tenth longer. A charged defect's values depend on where its electrons go, and have the Fermi level tied to the valence band's top unless they name the conduction band. Where a strain splits either edge, dipoles and slopes take its mean. The barrier is the saddle's energy over the lowest form's, which needn't lie beside it, and leaves out the defect's formation. The migration dipole is the saddle's less the mean over the lowest form's orientations, and a positive migration volume means that pressure raises the barrier. Under biaxial strain the crystal is a film on the named plane with a free face, and under uniaxial stress a bar along the named direction with free sides, both by linear elasticity. Slopes are for the printed orientation under each equivalent plane or direction. The series takes at each sign the one that lowers the energy most, as if the defect could turn, and does so for the form and the saddle separately, so it gives the easiest copy of this hop, which needn't be enough for long-range travel. The barrier's slopes hold only while a strain splits the lowest form's orientations by less than kT.", "notes": ["By the search, a change of spin on the way could lower the barrier.", "This charge needn't be the stable one at a given Fermi level.", "At some strains the program doubted the state or energy of the saddle (changed_orbitals)."], "host_crystal": {"space_group": "F-43m", "a_b_c_Å": {"r²SCAN": [6.132, 6.132, 6.132], "HSE06": [6.141, 6.141, 6.141], "PBEsol": [6.111, 6.111, 6.111]}, "volume_per_atom_Å3": {"r²SCAN": 28.82, "HSE06": 28.94, "PBEsol": 28.53}, "bulk_modulus_GPa": {"r²SCAN": 54, "HSE06": 54, "PBEsol": 48}, "elastic_constants_in_r²SCAN_GPa": {"C11": 87, "C12": 37, "C44": 44}, "band_gap_eV": {"r²SCAN": 0.42, "HSE06": 0.73}, "gap_under_pressure_meV_per_GPa": {"r²SCAN": 141.1, "HSE06": 153.1}}, "lowest_form": {"charge": 2, "net_spin_μB": 2, "structure_in_r²SCAN": {"point_group_within_0.04_Å": "3m", "in_words": "One Zr lies between the sites, with 4 Ga at 2.78 to 2.87 Å and 6 Sb at 3.08 to 3.18 Å. The largest moments, in μB, are 0.96 on Zr, 0.13 on Sb, 0.13 on Sb and 0.13 on Sb.", "nearest_atoms_Å": ["Zr 0.00 0.00 0.00", "Ga 1.64 1.64 -1.55", "Ga 1.64 -1.55 1.64", "Ga -1.55 1.64 1.64", "Ga -1.66 -1.66 -1.66", "Sb -0.02 -0.02 -3.08", "Sb -0.02 -3.08 -0.02", "Sb -3.08 -0.02 -0.02", "Sb 0.00 0.00 3.18", "Sb 3.18 0.01 0.01", "Sb 0.00 3.18 0.00"]}, "Bader_charges_and_volumes_in_r²SCAN": "Zr +1.29 e and 17.6 Å³; the perfect host's Ga +0.38 e and 20.9 Å³; the perfect host's Sb -0.38 e and 36.8 Å³", "elastic_dipole_eV": {"r²SCAN": [7.7, 7.7, 7.7, 0.4, 0.4, 0.4], "HSE06": [7.1, 7.1, 7.1, 0.4, 0.4, 0.4]}, "relaxation_volume_Å3": {"r²SCAN": 23.1, "HSE06": 21.3}, "relaxation_volume_with_the_Fermi_level_at_the_conduction_band_Å3": {"r²SCAN": 68.3, "HSE06": 70.4}}, "saddle": {"charge": 2, "net_spin_μB": 2, "structure_in_r²SCAN": {"point_group_within_0.04_Å": "m", "in_words": "One Zr lies between the sites, with 3 Ga at 2.73 to 2.77 Å and 3 Sb at 2.80 to 2.81 Å. The largest moments, in μB, are 0.85 on Zr.", "nearest_atoms_Å": ["Zr 0.00 0.00 0.00", "Ga 0.90 2.41 -0.90", "Ga -2.45 -0.92 -0.91", "Ga 0.91 -0.92 2.45", "Sb -0.73 0.65 -2.62", "Sb 2.62 0.65 0.73", "Sb -0.73 -2.61 0.73"]}, "Bader_charges_and_volumes_in_r²SCAN": "Zr +1.28 e and 18.5 Å³", "elastic_dipole_eV": {"r²SCAN": [13.5, 12.8, 13.5, -0.1, 0.3, 0.1], "HSE06": [13.1, 12.2, 13.1, -0.2, 0.6, 0.2]}, "relaxation_volume_Å3": {"r²SCAN": 39.7, "HSE06": 38.3}, "relaxation_volume_with_the_Fermi_level_at_the_conduction_band_Å3": {"r²SCAN": 84.9, "HSE06": 87.3}}, "hop": {"largest_moves_between_its_ends": "Zr by (1.5, -1.5, -1.4) Å", "barrier_eV": {"r²SCAN": 1.69, "HSE06": 1.75, "PBEsol": 1.67}, "migration_dipole_eV": {"r²SCAN": [5.8, 5.0, 5.8, -0.1, 0.3, 0.1], "HSE06": [6.0, 5.0, 6.0, -0.2, 0.6, 0.2], "PBEsol": [5.8, 5.8, 5.8, 0.1, -0.1, -0.1]}, "migration_volume_Å3": {"r²SCAN": 16.5, "HSE06": 16.9, "PBEsol": 19.5}, "slopes_of_the_barrier": {"meV_per_%_of_biaxial_strain": {"(0 0 1), (1 0 0)": {"r²SCAN": -59, "HSE06": -60, "PBEsol": -62}, "(0 1 0)": {"r²SCAN": -73, "HSE06": -77, "PBEsol": -62}}, "meV_per_%_of_strain_under_uniaxial_stress": {"[1 1 0], [0 1 -1]": {"r²SCAN": -30, "HSE06": -31, "PBEsol": -29}, "[1 -1 0], [0 1 1]": {"r²SCAN": -27, "HSE06": -27, "PBEsol": -31}, "[1 0 -1]": {"r²SCAN": -32, "HSE06": -31, "PBEsol": -31}, "[1 0 1]": {"r²SCAN": -38, "HSE06": -43, "PBEsol": -29}}}, "classical_rates_with_an_assumed_prefactor_of_1e13_per_s": {"at_400_°C": {"log10_of_hops_per_s": {"r²SCAN": 0.4, "HSE06": -0.1, "PBEsol": 0.5}, "factor_at_1_GPa_of_pressure": {"r²SCAN": 0.17, "HSE06": 0.16, "PBEsol": 0.12}, "range_of_the_methods_in_decades": 0.6}}}, "agreement_of_the_methods": "Each of the defect's volumes and slopes has 2 to 3 methods. Of the 11 that aren't close to zero, they agree on every sign, and their range is a median 7% of the largest size.", "series_in_r²SCAN": {"hydrostatic_pressure": {"volume_change_%": [-1.5, 0.0, 1.5], "pressure_GPa": [0.83, 0.0, -0.77], "lowest_form": {"mean_distance_from_Zr_to_its_4_nearest_Ga_Å": [2.796, 2.807, 2.817]}, "saddle": {"mean_distance_from_Zr_to_its_3_nearest_Ga_Å": [2.746, 2.757, 2.769]}, "barrier_eV": [1.769, 1.686, 1.603]}, "biaxial_strain_on_(0 0 1)_unless_another_is_named": {"strain_%": [-2.0, -1.0, 0.0, 1.0, 2.0], "stress_GPa": [-1.99, -0.96, 0.0, 0.89, 1.71], "volume_change_per_unit_strain": 1.15, "lowest_form": {"mean_distance_from_Zr_to_its_4_nearest_Ga_Å": [2.789, 2.798, 2.807, 2.815, 2.822]}, "saddle": {"plane": ["(0 0 1)", "(0 0 1)", null, "(0 1 0)", "(0 1 0)"], "mean_distance_from_Zr_to_its_3_nearest_Ga_Å": [2.744, 2.75, 2.757, 2.768, 2.779]}, "barrier_eV": [1.777, 1.737, 1.686, 1.609, 1.528]}, "uniaxial_stress_along_[1 1 0]_unless_another_is_named": {"strain_%": [-1.0, 0.0, 1.0], "stress_GPa": [-0.92, 0.0, 0.87], "volume_change_per_unit_strain": 0.56, "lowest_form": {"direction": ["[1 -1 0]", null, "[1 1 0]"], "mean_distance_from_Zr_to_its_4_nearest_Ga_Å": [2.803, 2.807, 2.812]}, "saddle": {"direction": ["[1 -1 0]", null, "[1 0 1]"], "mean_distance_from_Zr_to_its_3_nearest_Ga_Å": [2.756, 2.757, 2.768]}, "barrier_eV": [1.712, 1.686, 1.65]}}, "run_times": ["r²SCAN relaxation and search for lower states of the perfect supercell, in the DFT code (256 atoms): 336 s on 32 vCPUs (Intel Xeon).", "r²SCAN relaxation and search for lower states, in the DFT code (257 atoms): 1,290 s on 32 vCPUs (Intel Xeon 6975P-C).", "r²SCAN relaxations and searches for lower states under strain of the perfect supercell, in the DFT code, 6 runs (256 atoms): 1,083 to 1,959 s each on 32 vCPUs (AMD EPYC 9755, Intel Xeon 6975P-C).", "r²SCAN relaxations and searches for lower states under strain, in the DFT code (257 atoms): 18,624 s on 32 vCPUs (AMD EPYC 9755).", "r²SCAN saddle search and search for lower states, in the DFT code (257 atoms): 13,218 s on 32 vCPUs (Intel Xeon 6975P-C).", "r²SCAN saddle searches and searches for lower states under strain, in the DFT code, in which at least one calculation stopped for want of memory (257 atoms): 7,328 s on 32 vCPUs (AMD EPYC 9755).", "r²SCAN saddle searches and searches for lower states under strain, in the DFT code (257 atoms): 18,507 s on 32 vCPUs (AMD EPYC).", "HSE06 relaxation and search for lower states of the perfect supercell, in the DFT code (256 atoms): 101 s on one H100.", "HSE06 relaxation and search for lower states, in the DFT code (257 atoms): 152 s on one H100.", "HSE06 saddle search and search for lower states, in the DFT code (257 atoms): 389 s on one H100.", "PBEsol relaxation and search for lower states of the perfect supercell, in the DFT code (256 atoms): 371 s on 32 vCPUs (AMD EPYC 9755).", "PBEsol relaxation and search for lower states, in the DFT code (257 atoms): 543 s on 32 vCPUs (Intel Xeon 6975P-C).", "PBEsol saddle search and search for lower states, in the DFT code (257 atoms): 3,431 s on 32 vCPUs (Intel Xeon 6975P-C)."]}